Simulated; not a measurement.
{"formula": "Sr2NpSe4", "space_group": "Pbam", "property": "orbital make-up of the electronic states", "method": {"name": "r²SCAN+rVV10, with Löwdin's projections of the states", "program": "our DFT code", "known_error": "In our tests on 61 crystals, our DFT code and VASP agreed within 0.05 eV on a centre and 1 point on a share nine times in ten, but another choice of orbitals often changes a share by 10 to 60% of itself, and typically moves a centre by 0.1 eV, or by 0.3 for an early metal's d and 0.7 for a metal's p."}, "notes": ["Our DFT code projects the states on free atoms' orbitals, made orthogonal by Löwdin's method, and our own script averages over energy, so counts and shares are approximate.", "A shell's centre is the mean energy of the middle 80% of its filled states, over all its element's atoms, and its marks are the means around their 10% and 90% points. Its count includes its share of the bonds, so a formally empty shell has one too.", "Energies are from the valence-band top, and states are counted down to −12 eV, or −17 for Np 6d and Se 4p. A shell may have gaps between its marks, so its centre is a mean and needn't be a level. Weight in a distant band can pull a mark far out, and the centre too.", "In reality the 5f states of Np are much changed by spin–orbit coupling and by correlation, which are left out, so their figures are only a rough guide.", "The shares of the highest filled and the lowest empty state are means over any states that are degenerate with them. Those within 0.3 eV can differ, since a flatter band nearby can outweigh that state.", "The rest of the states lies in shells that aren't named, such as most elements' outer s, or in no orbital, as between the atoms. Most metals' empty p shells aren't projected on, so their neighbours' counts and shares take in part of that weight.", "The empty d shell of Sr is projected on for the shares, and not for the counts.", "The d shells of Sr and Np are wide enough to take in part of the neighbours' states, so their weight in the filled states can be too high.", "These states are calculated without spin–orbit coupling, which would split Se 4p.", "The remaining notes are on the crystal's structure and ground state.", "A partly filled 5f shell has several states in r²SCAN, and a calculation can end in one that is up to 0.1 eV per atom above the lowest, with another gap and another ranking of the magnetic orders.", "The ground state's moments on neptunium are the spins alone, without the orbital moments that spin–orbit coupling brings. The real moments on neptunium, and their order, may be quite different, or they may vanish.", "r²SCAN puts the filled 5f levels of neptunium too high and the empty ones too low, so the real gap may be much wider than r²SCAN's.", "r²SCAN+rVV10 can choose the wrong magnetic order, or give one to a crystal that really has none."], "values": {"filled_shells": {"Np 6d": {"electrons_per_atom": 2.3, "centre_eV": null, "lower_mark_eV": null, "upper_mark_eV": -1.3}, "Np 5f": {"electrons_per_atom": 4.0, "centre_eV": -0.61, "lower_mark_eV": -1.6, "upper_mark_eV": -0.2}, "Se 4p": {"electrons_per_atom": 4.9, "centre_eV": -1.65, "lower_mark_eV": -2.8, "upper_mark_eV": -0.6}}, "shares_within_0.3_eV_of_the_valence_band_top_percent": {"Np 5f": 66, "Se 4p": 30, "Sr 4d": 3, "Np 6d": 1, "the rest": 1}, "shares_within_0.3_eV_of_the_conduction_band_bottom_percent": {"Np 5f": 81, "Se 4p": 12, "Sr 4d": 3, "Np 6d": 2, "the rest": 2}, "shares_of_the_highest_filled_state_percent": {"Np 5f": 57, "Se 4p": 39, "Sr 4d": 3, "the rest": 1}, "shares_of_the_lowest_empty_state_percent": {"Np 5f": 81, "Se 4p": 9, "Sr 4d": 8, "the rest": 2}}, "structure": {"cell": {"a": 7.67, "b": 12.478, "c": 4.361}, "sites": [["Sr", "4g", 0.0882, 0.3168, 0], ["Np", "2b", 0, 0, 0.5], ["Se", "4g", 0.233, 0.0493, 0], ["Se", "4h", 0.1312, 0.7933, 0.5]], "relaxed_in": "r²SCAN+rVV10", "starting_structure": "a calculated one from the Alexandria database"}, "ground_state": {"method": "r²SCAN+rVV10", "program": "our DFT code", "energy_above_hull_meV_per_atom": 20, "magnetic_order": "antiferromagnetic"}, "notes_on_the_results": {"notes": ["Part of Np 6d lies far down, among the s bands, which pull its lower mark down to −11.7 eV, and can pull its centre too, which comes out at −3.51 eV, so neither is given as a value."]}, "run_times": {"this_property": ["Our DFT code, r²SCAN+rVV10 single point with density of states, 2 runs (14 atoms, 72 k-points, 520-point k-mesh for the density of states, spin-polarised): 4.0 to 4.3 min each on 16 vCPUs (Intel Xeon).", "Of these, the runs added for the analysis of the shells (methods run: r²SCAN+rVV10) used 69 vCPU-minutes.", "Of these, the runs added for the analysis of the band edges (methods run: r²SCAN+rVV10) used 63 vCPU-minutes.", "A calculation may also rest on runs that weren't added for it."]}}